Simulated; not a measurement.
{"formula": "MgCdSnO4", "space_group": "Imma", "property": "band gap under pressure", "method": {"name": "r²SCAN, from cells of slightly less and more volume with the shape and atoms relaxed, at 0 K", "program": "dft", "known_error": "In our tests of r²SCAN on nine mostly stiff crystals without moments, the gap's dE/d ln V was on average 1.0 eV from the measured one and its dE/dP 7 meV per GPa, though a soft crystal's error per GPa can be many times that."}, "notes": ["The slopes leave out spin–orbit coupling, which can change them.", "The remaining notes are on the crystal's structure and ground state.", "The gap of an oxide of Zn, Cd, In or tetravalent Sn in r²SCAN is often half the real one."], "structure": {"cell": {"a": 6.232, "b": 6.388, "c": 8.918}, "sites": [["Mg", "4c", 0.25, 0.25, 0.25], ["Cd", "4e", 0, 0.25, 0.6409], ["Sn", "4a", 0, 0, 0], ["O", "8h", 0, 0.0324, 0.227], ["O", "8i", 0.2204, 0.25, 0.0088]], "relaxed_in": "r²SCAN", "starting_structure": "a guess, made by putting other elements into another crystal's structure, and relaxing or resizing it with learned potentials"}, "values": {"gap_slope_with_pressure_meV_per_GPa": 32.1, "gap_slope_with_log_volume_eV": -4.53, "least_direct_gap_slope_with_log_volume_eV": -4.69, "hydrostatic_bulk_modulus_GPa": 141}, "ground_state": {"method": "r²SCAN", "program": "dft", "energy_above_hull_meV_per_atom": 0, "band_gap_eV": 2.23, "band_gap_with_spin_orbit_eV": 2.23, "magnetic_order": "none"}, "notes_on_the_results": {"notes": ["With 2% less and more volume (steps of 0.02 in ln V), and the shape and atoms relaxed, the pressure changes by +2.94 and −2.70 GPa, which is a bulk modulus of 141 GPa. Each 1% of volume changes a by 0.40%, b by 0.24% and c by 0.36%.", "The r²SCAN gap changes by +91 meV when squeezed and by −90 meV when stretched, so dE/d ln V is −4.53 eV and dE/dP is 32.1 meV per GPa.", "The least direct gap changes by +94 meV when squeezed and by −93 meV when stretched, so its dE/d ln V is −4.69 eV and its dE/dP is 33.2 meV per GPa."]}, "run_times": {"this_property": ["r²SCAN relaxation in a fixed cell, 8 runs (14 atoms, 6×6×6 k-mesh): from 7 s (1 step) to 18 s (4 steps) on 16 vCPUs (Intel Xeon), summing to 99 s.", "r²SCAN single point with band energies, 3 runs (14 atoms, bands at 57 k-points): from 13 s to 15 s (both of those: 4×4×4 k-mesh) on 4 vCPUs (Intel Xeon), summing to 41 s.", "Together these used 29 vCPU-minutes."]}}